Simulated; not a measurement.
{"formula": "NiPSe3", "space_group": "R-3", "property": "refractive index and optical absorption", "method": {"name": "r²SCAN+rVV10 by independent particles, moved to HSE06's gap, without excitons, local fields, phonons or spin–orbit coupling", "program": "dft", "known_error": "We have no test on magnets, and in our tests on 54 other crystals with direct gaps over 1.2 eV, it missed the refractive index measured below the gap by 3% on average."}, "notes": ["In a magnet one shift for all transitions is crude, and those within an ion's own shell, which colour many such crystals, are missing. Its magnetic order, with its orbitals, has less symmetry than the given structure, and so adds to any difference between polarisations. Domains, or warmth, would average that part out. Local fields would lower the index and the absorption most for light polarised perpendicular to its layers. In our tests on four layered semiconductors, that index less the one within the layers was 0.2 to 0.6 too high, so a large birefringence may be half the real one, and a small one many times too small or of the wrong sign.", "HSE06 can open a false gap in a magnetic chalcogenide, pnictide or intermetallic compound of V, Cr, Fe, Co or Ni that is really a metal, or make a real gap far too wide: in one of our tests three times the measured one.", "The onsets share the error of HSE06's gap. In our tests on 44 magnetic insulators of 3d metals, HSE06 missed the measured gap, mostly an edge of absorption, by 0.7 eV on average, and was usually too wide.", "The remaining notes are on the crystal's structure and ground state.", "Without a U, the gap in r²SCAN+rVV10 of a compound with moments on an open d shell can be several times too narrow.", "r²SCAN+rVV10 can choose the wrong magnetic order, or give one to a crystal that really has none."], "caution": "Some of these results are doubtful; see the notes after them.", "values": {"refractive_index_at_long_wavelengths": 2.96, "electronic_permittivity": 8.74, "refractive_index_at_589_nm": 3.41, "refractive_index_at_589_nm_by_polarisation": {"across c": 3.7, "along c": 2.73}, "birefringence_at_long_wavelengths": 0.664, "birefringence_at_589_nm": 1.021, "abbe_number": null, "onset_of_direct_absorption_at_1_per_μm_eV": 2.5, "onset_above_band_gap_eV": 0.09, "onset_of_direct_absorption_at_10_per_μm_eV": 2.56, "direct_absorption_at_589_nm_per_μm": 0, "efficiency_of_an_ideal_solar_cell_0.5_μm_thick_by_direct_absorption_percent": 12.0}, "structure": {"cell": {"a": 6.137, "c": 19.688}, "sites": [["Ni", "6c", 0, 0, 0.1666], ["P", "6c", 0, 0, 0.4443], ["Se", "18f", 0.0002, 0.3502, 0.4194]], "relaxed_in": "r²SCAN+rVV10", "starting_structure": "a calculated one from the Alexandria database"}, "ground_state": {"method": "r²SCAN+rVV10", "program": "dft", "energy_above_hull_meV_per_atom": 0, "magnetic_order": "antiferromagnetic"}, "notes_on_the_results": {"notes": ["Every transition is moved up by 1.15 eV, which makes the least direct gap 2.50 eV, as in HSE06. The band gap in HSE06 is 2.41 eV, and without phonons nothing is absorbed between the two.", "The transition across r²SCAN+rVV10's least direct gap is weak: its Kane energy 2|p|²/m is 0.04 eV, as a mean over polarisations (0.05 across c and 0.00 along c). The first transition at that point whose mean Kane energy is 1 eV or more lies 2.45 eV higher. But absorption is strong just above that gap, so the transition across the least direct gap doesn't describe the edge.", "The polarisations' onsets lie close together: their spread, from where one reaches 1 per μm to where all do, is 0.06 eV.", "Up to 9 eV, the mean ε₂, smoothed by 0.1 eV, has peaks of 13 at 2.9 eV, 10 at 6.6 eV and 8.5 at 8.2 eV.", "The mean index rises by 1.1048 from 656 to 486 nm, for an Abbe number of 2.2, which doesn't count, since the crystal absorbs at or near those wavelengths.", "Sunlight (AM1.5G) offers 7.4 mA/cm² above the band gap of 2.41 eV, of which a film 500 nm thick on a mirror, with no reflection at its front, absorbs 6.2 by direct transitions. With only the radiative loss of a perfect absorber with that gap, a film's efficiency would be 12.0%.", "The order of its spins splits polarisations that the given structure makes alike, so the spread of the onsets is unsure, and the birefringence may owe something to that order.", "The remaining notes are on the crystal's structure and ground state.", "In its magnetic order, a distortion strains the crystal by up to 0.2%, which is averaged out in the structure that is given."]}, "run_times": {"this_property": ["HSE06 single point with band energies (20 atoms, 18 k-points, bands at 12 k-points, spin-polarised): 1.9 min on 16 vCPUs (AMD EPYC).", "r²SCAN+rVV10 single point with independent-particle optics (20 atoms, 90 k-points, 243 bands, k·p interpolation between the k-points, spin-polarised): 2.2 min on 16 vCPUs (AMD EPYC).", "r²SCAN+rVV10 single point with independent-particle optics (20 atoms, 90 k-points, 1 k-point for the optics, 49 empty bands, spin-polarised): 87 s on 16 vCPUs (AMD EPYC).", "Together these used 89 vCPU-minutes."]}}